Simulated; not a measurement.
{"material": "amorphous SiO₂/largely crystalline HfO₂ with an oxide layer of 50% Ga and 50% Sn, at 3.6×10¹⁴ cations/cm²", "family": "thinner and thicker dipole layers between amorphous silica and largely crystalline hafnia", "design": {"dopant": "Sn", "codopant": "Ga", "share": 50, "cations": 4}, "added_cations_1e14_per_cm2": {"Ga": 1.81, "Sn": 1.81}, "method": "Learned potentials made this structure. NEP89 quenched the two films, and PET-MAD relaxed them, and then, with every mass set to 25 u, melted the middle of the stack at 5000 K, held it at 3200 K for 4.5 ps, cooled it to 1400 K in 9 ps and then to 100 K, and relaxed it. r²SCAN at 500 eV (PAW, Γ point, dipole correction) then relaxed it for up to 12 steps, towards 0.12 eV/Å. Atoms tagged 0 stayed where the potentials put them, and those tagged 2 moved as one body. The undoped stacks' and crystalline oxides' values were calculated beforehand in the DFT code, with the same PAW files. A threshold shift is the vacuum step of a blank, which is the same stack with a layer of HfO₂, less this stack's. The blank's layer has as many cations as this one. What HSE06 adds to the blank is taken from a blank with eight. No cell was tested for whether bonds still join the silica to the hafnia.", "check_against_measurements": "At this dose the method failed its check. With La, Al and Y, mean shifts from the blank were 0.165 V off, where predicting no shift gives 0.166, though the three came out in the measured order. From the stack with no layer, which wasn't the check's zero, they were 0.05 V off. The measured values were interpolated or scaled from other doses, and the other elements and quantities are unchecked at this one. No measured shift was compared for Ga. No measured shift was compared for Sn.", "limits": "There is no silicon channel, gate metal or fixed charge, and the layer was put at the interface by hand. The potentials have no explicit long-range electrostatics. PET-MAD's energies favour large dipoles more than r²SCAN's do, so it probably exaggerates differences between layers. The slab's free faces can set its gap. The melt's height is fixed by an assumed volume for each oxide, which the added thickness mostly repeats.", "note": "This is one small glass. Its step scatters from glass to glass by 0.6 to 1.2 V, depending on the layer, so only the mean of many is a prediction. A state's shares are as the DFT code divides it among the atoms, and another division would give other shares.", "zero_of_the_shifts": "The blank only adds HfO₂ to HfO₂, which should shift nothing, yet its vacuum step lies 0.21 ± 0.05 V from that of the stack with no layer, for an unknown cause. So the zero of these shifts is unsure by about that much, and those from the blank were mostly more negative than the measured ones.", "threshold_shift_of_all_cells_V": {"mean": 0.028, "standard_error": 0.079, "cells": 119, "mean_from_the_stack_with_no_layer": 0.277}, "r2SCAN": {"vacuum_step_hafnia_less_silica_eV": -1.048, "slab_gap_eV": 3.533, "highest_filled_state_shares": {"O": 0.96, "Si": 0.0, "Hf": 0.04, "Ga": 0.0, "Sn": 0.0}, "lowest_empty_state_shares": {"O": 0.59, "Si": 0.02, "Hf": 0.12, "Ga": 0.03, "Sn": 0.25}, "threshold_shift_V": -0.59, "largest_force_left_eV_per_angstrom": 0.079, "dopants": {"Ga": {"effective_coordination_number": 4.16, "oxygen_bond_angstrom": 1.875, "share_of_its_oxygens_on_Si": 0.56, "share_of_its_oxygens_on_Hf": 0.56}, "Sn": {"effective_coordination_number": 3.97, "oxygen_bond_angstrom": 1.954, "share_of_its_oxygens_on_Si": 0.38, "share_of_its_oxygens_on_Hf": 0.5}}, "Si_O_Si_bridges": 42, "oxygens_on_one_Si": 12, "O_O_bonds": 0}, "HSE06_on_that_structure": {"vacuum_step_hafnia_less_silica_eV": -1.11, "slab_gap_eV": 4.604}, "structure_from_the_learned_potentials": {"cell_angstrom": [10.5, 10.5, 28.0], "elements": "O O Si O Si O Si O O O O Si O Si O O Si O O O O O O Si O O O O Si O O O Si Si Si O O Si O O Si O Si O O Si Si O O Si O Si Si O Si Si O O O O O O O O O O O Si O O Si Si O O Hf Hf O O O Hf Hf O O O O Hf Hf O Hf O Hf Hf O O O O O O O Hf Hf O O O O O O O O O Hf Hf O O O Hf Hf O O Hf O Hf O O O O Hf O Hf Hf O Hf Hf O O O O O Hf O Hf O O O O O O O Ga Ga O O Sn O Sn", "tags": "00001100111011010101000000110000100001011011001110101111010001100100101011122122111212212221211121221111211112211212122221222111222112221212122111111111111", "positions_angstrom": [[2.664, 7.051, 7.64], [5.564, 3.476, 8.112], [6.219, 0.589, 7.142], [2.446, 10.055, 9.052], [4.26, 7.466, 11.472], [5.403, 0.716, 10.366], [6.163, 3.412, 6.611], [1.375, 8.033, 5.608], [2.327, 1.555, 14.903], [7.572, 6.616, 10.785], [7.721, 7.135, 13.778], [8.824, 4.387, 7.429], [3.076, 6.557, 12.085], [6.677, 4.127, 14.225], [7.292, 1.156, 8.254], [0.896, 5.427, 11.007], [5.41, 6.345, 6.118], [4.282, 7.076, 9.929], [6.736, 7.254, 5.809], [0.204, 9.92, 10.401], [0.376, 8.959, 7.859], [8.032, 5.595, 8.109], [9.531, 3.603, 8.67], [0.558, 3.048, 8.692], [3.46, 4.846, 8.69], [6.916, 9.828, 6.407], [5.596, 7.181, 12.296], [7.798, 1.497, 11.075], [0.179, 8.973, 6.261], [4.008, 6.889, 5.424], [3.392, 2.081, 8.712], [5.607, 4.732, 5.794], [7.875, 10.49, 11.791], [7.649, 8.38, 6.599], [3.836, 6.4, 8.568], [9.908, 4.815, 6.289], [5.872, 1.86, 6.145], [4.973, 10.434, 11.733], [5.21, 6.528, 7.716], [1.592, 7.794, 9.941], [7.924, 2.004, 15.612], [7.77, 8.082, 8.21], [7.06, 6.5, 12.403], [9.762, 6.897, 9.537], [9.162, 8.438, 5.962], [3.307, 0.58, 8.09], [8.186, 6.816, 9.217], [4.168, 0.693, 12.944], [8.024, 3.256, 14.565], [0.934, 4.253, 6.183], [9.193, 10.056, 12.558], [4.21, 3.451, 8.976], [6.996, 0.756, 9.817], [5.392, 3.01, 14.186], [1.123, 9.195, 9.258], [0.089, 9.428, 11.953], [0.987, 2.714, 5.562], [4.204, 3.58, 10.617], [1.383, 4.032, 7.713], [1.86, 5.415, 5.55], [4.829, 0.07, 7.838], [1.193, 2.892, 10.15], [7.556, 9.768, 10.335], [2.594, 0.757, 6.635], [7.766, 3.491, 6.63], [6.845, 4.909, 12.82], [0.278, 0.039, 5.754], [2.464, 6.873, 6.02], [10.472, 7.804, 11.943], [0.528, 1.597, 7.943], [0.429, 6.897, 10.652], [1.073, 1.298, 6.413], [1.308, 9.93, 12.875], [5.451, 7.653, 15.914], [3.782, 1.846, 18.425], [2.418, 8.785, 22.156], [0.948, 8.788, 20.762], [6.933, 2.342, 16.859], [8.918, 8.796, 20.555], [2.42, 1.783, 22.155], [3.653, 6.839, 16.435], [6.436, 5.096, 15.538], [4.108, 9.095, 11.524], [1.272, 0.036, 22.576], [7.338, 0.78, 14.772], [2.419, 5.281, 22.153], [10.336, 3.534, 21.04], [4.584, 5.74, 17.718], [7.673, 5.286, 22.14], [3.717, 7.034, 22.525], [5.082, 7.035, 21.05], [0.855, 8.587, 17.252], [3.716, 0.034, 22.53], [9.914, 3.523, 18.808], [7.148, 9.105, 16.845], [7.958, 0.27, 18.691], [8.919, 1.785, 20.558], [4.164, 2.943, 16.665], [0.951, 5.284, 20.757], [5.08, 0.035, 21.052], [7.517, 7.243, 15.883], [1.544, 6.645, 16.817], [1.288, 3.589, 15.856], [10.106, 7.102, 18.909], [3.665, 8.789, 20.569], [4.58, 0.046, 15.407], [9.128, 5.475, 16.404], [1.222, 10.059, 15.882], [0.627, 6.097, 13.949], [6.194, 8.786, 20.756], [5.083, 3.534, 21.049], [3.232, 3.397, 14.787], [3.26, 5.432, 14.96], [6.196, 1.783, 20.763], [7.555, 6.873, 17.987], [10.338, 7.035, 21.038], [8.591, 8.908, 18.38], [8.969, 7.038, 22.508], [6.526, 0.033, 22.574], [7.671, 8.786, 22.141], [8.922, 5.287, 20.555], [8.937, 5.458, 18.472], [1.272, 3.535, 22.576], [8.968, 0.038, 22.518], [3.668, 1.782, 20.569], [10.466, 9.832, 18.511], [8.359, 2.196, 18.501], [2.519, 3.667, 13.015], [7.674, 1.784, 22.145], [10.334, 0.038, 21.042], [3.716, 3.531, 22.525], [0.909, 1.576, 16.368], [5.722, 4.19, 17.378], [6.196, 5.286, 20.755], [6.527, 3.539, 22.57], [1.275, 7.032, 22.571], [7.398, 4.06, 18.554], [8.967, 3.537, 22.511], [5.165, 9.481, 16.955], [3.668, 5.281, 20.569], [2.635, 10.092, 14.303], [0.95, 1.786, 20.76], [6.528, 7.037, 22.569], [4.868, 0.206, 18.582], [3.298, 8.628, 17.327], [9.516, 8.232, 16.54], [2.91, 8.124, 14.596], [1.885, 1.573, 17.991], [5.627, 1.041, 14.196], [2.338, 6.595, 13.718], [4.921, 3.342, 19.021], [9.334, 1.791, 16.469], [2.35, 4.126, 11.161], [6.42, 10.271, 12.589], [0.444, 5.376, 15.716]]}, "structure_after_r2SCAN": {"cell_angstrom": [10.5, 10.5, 28.0], "elements": "O O Si O Si O Si O O O O Si O Si O O Si O O O O O O Si O O O O Si O O O Si Si Si O O Si O O Si O Si O O Si Si O O Si O Si Si O Si Si O O O O O O O O O O O Si O O Si Si O O Hf Hf O O O Hf Hf O O O O Hf Hf O Hf O Hf Hf O O O O O O O Hf Hf O O O O O O O O O Hf Hf O O O Hf Hf O O Hf O Hf O O O O Hf O Hf Hf O Hf Hf O O O O O Hf O Hf O O O O O O O Ga Ga O O Sn O Sn", "tags": "00001100111011010101000000110000100001011011001110101111010001100100101011122122111212212221211121221111211112211212122221222111222112221212122111111111111", "positions_angstrom": [[2.664, 7.051, 7.64], [5.564, 3.476, 8.112], [6.219, 0.589, 7.142], [2.446, 10.055, 9.052], [4.281, 7.493, 11.432], [5.432, 0.691, 10.313], [6.163, 3.412, 6.611], [1.375, 8.033, 5.608], [2.406, 1.589, 14.802], [7.591, 6.675, 10.713], [7.793, 7.23, 13.644], [8.824, 4.387, 7.429], [3.138, 6.509, 12.006], [6.749, 4.206, 14.085], [7.292, 1.156, 8.254], [0.907, 5.45, 10.961], [5.41, 6.345, 6.118], [4.3, 7.143, 9.882], [6.736, 7.254, 5.809], [0.176, 9.944, 10.368], [0.376, 8.959, 7.859], [8.032, 5.595, 8.109], [9.531, 3.603, 8.67], [0.558, 3.048, 8.692], [3.46, 4.846, 8.69], [6.916, 9.828, 6.407], [5.633, 7.247, 12.235], [7.79, 1.51, 11.083], [0.179, 8.973, 6.261], [4.008, 6.889, 5.424], [3.392, 2.081, 8.712], [5.607, 4.732, 5.794], [7.891, 10.503, 11.796], [7.649, 8.38, 6.599], [3.836, 6.4, 8.568], [9.908, 4.815, 6.289], [5.872, 1.86, 6.145], [4.981, 10.446, 11.688], [5.21, 6.528, 7.716], [1.598, 7.824, 9.947], [8.031, 2.118, 15.436], [7.77, 8.082, 8.21], [7.1, 6.572, 12.312], [9.791, 6.892, 9.478], [9.162, 8.438, 5.962], [3.307, 0.58, 8.09], [8.213, 6.828, 9.184], [4.203, 0.789, 12.844], [8.124, 3.368, 14.392], [0.934, 4.253, 6.183], [9.214, 10.084, 12.563], [4.21, 3.451, 8.976], [7.029, 0.749, 9.812], [5.476, 3.084, 14.042], [1.116, 9.213, 9.254], [0.086, 9.447, 11.921], [0.987, 2.714, 5.562], [4.217, 3.588, 10.607], [1.383, 4.032, 7.713], [1.86, 5.415, 5.55], [4.829, 0.07, 7.838], [1.198, 2.901, 10.145], [7.617, 9.78, 10.327], [2.594, 0.757, 6.635], [7.766, 3.491, 6.63], [6.893, 4.983, 12.682], [0.278, 0.039, 5.754], [2.464, 6.873, 6.02], [10.44, 7.826, 11.897], [0.528, 1.597, 7.943], [0.427, 6.916, 10.623], [1.073, 1.298, 6.413], [1.34, 9.946, 12.79], [5.549, 7.776, 15.755], [3.881, 1.978, 18.263], [2.502, 8.977, 21.966], [1.032, 8.98, 20.572], [7.042, 2.486, 16.674], [9.002, 8.988, 20.365], [2.504, 1.975, 21.965], [3.765, 6.942, 16.269], [6.51, 5.191, 15.374], [4.082, 9.117, 11.536], [1.356, 0.228, 22.387], [7.44, 0.896, 14.591], [2.503, 5.473, 21.963], [10.42, 3.726, 20.85], [4.727, 5.895, 17.566], [7.757, 5.479, 21.95], [3.801, 7.226, 22.336], [5.166, 7.228, 20.86], [0.904, 8.619, 17.13], [3.8, 0.226, 22.341], [10.012, 3.703, 18.616], [7.227, 9.264, 16.676], [8.033, 0.454, 18.524], [9.003, 1.978, 20.368], [4.285, 3.04, 16.51], [1.035, 5.476, 20.567], [5.164, 0.227, 20.863], [7.622, 7.392, 15.732], [1.63, 6.701, 16.658], [1.378, 3.614, 15.763], [10.23, 7.293, 18.696], [3.749, 8.981, 20.38], [4.665, 0.134, 15.283], [9.207, 5.578, 16.248], [1.312, 10.078, 15.735], [0.694, 6.114, 13.853], [6.278, 8.979, 20.567], [5.167, 3.726, 20.86], [3.303, 3.435, 14.682], [3.35, 5.469, 14.861], [6.28, 1.976, 20.573], [7.648, 7.037, 17.83], [10.422, 7.228, 20.849], [8.661, 9.114, 18.198], [9.053, 7.231, 22.318], [6.61, 0.225, 22.385], [7.755, 8.979, 21.952], [9.006, 5.48, 20.365], [9.016, 5.625, 18.304], [1.356, 3.728, 22.387], [9.052, 0.23, 22.328], [3.752, 1.974, 20.379], [10.539, 10.009, 18.281], [8.46, 2.369, 18.311], [2.502, 3.68, 12.952], [7.758, 1.976, 21.956], [10.418, 0.23, 20.853], [3.8, 3.723, 22.336], [0.992, 1.573, 16.248], [5.816, 4.319, 17.216], [6.28, 5.479, 20.566], [6.611, 3.731, 22.381], [1.359, 7.225, 22.381], [7.491, 4.221, 18.385], [9.051, 3.729, 22.321], [5.24, 9.584, 16.829], [3.752, 5.474, 20.38], [2.704, 10.139, 14.173], [1.034, 1.979, 20.571], [6.612, 7.229, 22.38], [4.967, 0.341, 18.435], [3.387, 8.71, 17.176], [9.577, 8.351, 16.348], [3.015, 8.167, 14.436], [2.0, 1.647, 17.844], [5.7, 1.131, 14.079], [2.399, 6.614, 13.635], [5.0, 3.502, 18.844], [9.431, 1.896, 16.293], [2.361, 4.157, 11.118], [6.42, 10.248, 12.554], [0.534, 5.384, 15.614]]}, "run_times": ["melt and quench of 2 cells with the learned potential PET-MAD, 64 runs (155 atoms): 1,915 to 4,981 s each on 4 vCPUs (AMD EPYC, Intel Xeon).", "r²SCAN relaxation, 128 runs (155 atoms): 108 to 999 s each on 16 vCPUs (AMD EPYC, Intel Xeon).", "HSE06 single point, 4 runs (155 atoms): 549 to 798 s each on 16 vCPUs (AMD EPYC, Intel Xeon)."]}